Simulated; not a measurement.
{"formula": "HNO3", "space_group": "P2_1/c", "property": "orbital make-up of the electronic states", "method": {"name": "r²SCAN+rVV10, with Löwdin's projections of the states", "program": "our DFT code", "known_error": "In our tests on 61 crystals, our DFT code and VASP agreed within 0.05 eV on a centre and 1 point on a share nine times in ten, but another choice of orbitals often changes a share by 10 to 60% of itself, and typically moves a centre by 0.1 eV, or by 0.3 for an early metal's d and 0.7 for a metal's p."}, "notes": ["Our DFT code projects the states on free atoms' orbitals, made orthogonal by Löwdin's method, and our own script averages over energy, so counts and shares are approximate.", "A shell's centre is the mean energy of the middle 80% of its filled states, over all its element's atoms, and its marks are the means around their 10% and 90% points. Its count includes its share of the bonds, so a formally empty shell has one too.", "Energies are from the valence-band top, and states are counted down to −12 eV. A shell may have gaps between its marks, so its centre is a mean and needn't be a level. Weight in a distant band can pull a mark far out, and the centre too.", "The shares of the highest filled and the lowest empty state are means over any states that are degenerate with them. Those within 0.3 eV can differ, since a flatter band nearby can outweigh that state.", "The rest of the states lies in shells that aren't named, such as most elements' outer s, or in no orbital, as between the atoms.", "The remaining notes are on the crystal's structure and ground state.", "In a crystal of molecules, the gap in r²SCAN+rVV10 was typically 35 to 45% narrower than by G₀W₀ in our tests."], "caution": "Some of these results are doubtful; see the notes after them.", "structure": {"cell": {"a": 7.28, "b": 8.362, "c": 7.884, "beta": 122.47}, "sites": [["N", "4e", 0.0152, 0.2362, 0.2364], ["N", "4e", 0.4845, 0.0758, 0.7232], ["H", "4e", 0.0239, 0.039, 0.7524], ["H", "4e", 0.4934, 0.1997, 0.2179], ["O", "4e", 0.0851, 0.1174, 0.1988], ["O", "4e", 0.0949, 0.1243, 0.7168], ["O", "4e", 0.1135, 0.7396, 0.212], ["O", "4e", 0.3898, 0.583, 0.5972], ["O", "4e", 0.4041, 0.5455, 0.1228], ["O", "4e", 0.4208, 0.2122, 0.616]], "relaxed_in": "r²SCAN+rVV10", "starting_structure": "a calculated one from the Materials Project"}, "values": {"filled_shells": {"N 2p": {"electrons_per_atom": 1.9, "centre_eV": -7.43, "lower_mark_eV": -9.3, "upper_mark_eV": -6.6}, "H 1s": {"electrons_per_atom": 0.4, "centre_eV": -8.56, "lower_mark_eV": -11.3, "upper_mark_eV": -3.8}, "O 2p": {"electrons_per_atom": 4.4, "centre_eV": -3.11, "lower_mark_eV": -8.4, "upper_mark_eV": -0.4}}, "shares_within_0.3_eV_of_the_valence_band_top_percent": {"O 2p": 99, "the rest": 1}, "shares_within_0.3_eV_of_the_conduction_band_bottom_percent": {"O 2p": 58, "N 2p": 39, "the rest": 3}, "shares_of_the_highest_filled_state_percent": {"O 2p": 99, "the rest": 1}, "shares_of_the_lowest_empty_state_percent": {"O 2p": 57, "N 2p": 39, "the rest": 4}}, "ground_state": {"method": "r²SCAN+rVV10", "program": "our DFT code", "energy_above_hull_meV_per_atom": 0, "magnetic_order": "none"}, "notes_on_the_results": {"notes": ["What a shell has below the lowest energy that is counted, as in the 2s bands of N, O and F, is left out, so its count can be short. That limit may run through a band here, so the marks and centres of H 1s may depend on it."]}, "run_times": {"this_property": ["Our DFT code, r²SCAN+rVV10 single point with density of states (40 atoms, 48 k-points, 567-point k-mesh for the density of states): 55 s on 16 vCPUs (AMD EPYC)."]}}